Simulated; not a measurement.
{"formula": "BaAu", "space_group": "Pm-3m", "property": "plasma frequency and Fermi velocity", "method": {"name": "r²SCAN", "program": "The DFT code and BoltzTraP2 26.3.1", "known_error": "In our tests on 28 metals, its plasma frequencies missed the measured ones by 13% in the median and were mostly too high, most of all in the magnets Fe and FeSn, at 1.7 and 2.6 times the measured."}, "notes": ["BoltzTraP2 interpolated the bands from 140 irreducible k-points. The sums over the Fermi surface are at 300 K, without spin–orbit coupling. The plasma frequency is Drude's, unscreened. All electrons are taken to have one mean free path λ, which isn't calculated. Correlations that make electrons heavier are left out."], "values": {"plasma_frequency_eV": 5.42, "rms_fermi_velocity_1e5_m_per_s": 6.65, "resistivity_times_mean_free_path_1e-16_ohm_m2": 11.6}, "structure": {"cell": {"a": 3.989}, "sites": [["Ba", "1a", 0, 0, 0], ["Au", "1b", 0.5, 0.5, 0.5]], "relaxed_in": "r²SCAN", "starting_structure": "a calculated one from the Alexandria database"}, "ground_state": {"method": "r²SCAN", "program": "dft", "energy_above_hull_meV_per_atom": 27, "magnetic_order": "none"}, "notes_on_the_results": {"notes": ["On their own k-mesh, these sums have 0.81 states per eV and atom at the Fermi level.", "The remaining notes are on the crystal's structure and ground state.", "The crystal lies 27 meV per atom above another structure of this formula, a measured one (COD 1510584) in space group Pnma."]}, "run_times": {"this_property": ["r²SCAN single point with band energies, 3 runs (2 atoms, 686 k-points): from 7 s (bands at 55 k-points) to 11 s (bands at 320 k-points) on 4 vCPUs (Intel Xeon), summing to 27 s.", "BoltzTraP2, band interpolation and Boltzmann transport, 2 runs (2 atoms, 3 bands): 5 s (55 irreducible k-points) and 6 s (140 irreducible k-points) on 4 vCPUs (AMD EPYC).", "Together these used 2.5 vCPU-minutes."]}}